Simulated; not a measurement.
{"formula": "V2O5", "space_group": "Pmmn", "property": "point defect", "of": {"defect": "interstitial O"}, "method": {"name": "HSE06 supercell at one k-point, with the atoms held where r²SCAN+rVV10 left them after a search in PBEsol, and corrected for its size", "program": "VASP 6.6.1, with our DFT code for the band gap and the permittivities, and pydefect 0.10.1 for the correction", "known_error": "This sort of defect wasn't checked systematically, but donors' levels deeper than 0.1 eV were 0.3 eV from measured ones on average, and anion vacancies' 0.5 eV."}, "notes": ["Charges from 0 to −2 were calculated, in a supercell of 112 atoms whose images lie 11.0 Å apart. There, at one mean-value k-point, away from Γ, VASP relaxed nine defect structures with PBEsol, and then, with r²SCAN+rVV10, the best at each charge that the defect held. A relaxation stops, often at its first step in the second functional, once it is predicted to gain under 4 meV more in the first or 8 meV in the second, and that gain is counted. One that runs out of steps may have up to 50 meV left. The size correction (after Kumagai and Oba) uses a static permittivity of 5 to 27 by axis.", "Only its likeliest places were calculated, so a lower one may have been missed. Only the nearest neighbours are listed, so longer bonds may be left out.", "In such a compound of V, HSE06's gap may be too wide as well as too narrow, and the levels' depths err with it.", "The remaining notes are on the crystal's structure and ground state.", "A real form can lie above another if it is made at high pressure or temperature. DFT can also misrank two forms, as r²SCAN puts rutile above anatase, and hcp Co above bcc.", "In our tests on thirteen oxides of pentavalent V, the gap in r²SCAN was from 13% narrower than the measured one to 30% wider, and more often wider."], "caution": "Some of these results are doubtful; see the notes after them.", "values": {"host_band_gap_eV": 3.26, "stable_charges": [0, -2], "further_charges_may_be_stable": true, "transition_levels": [{"charges": "0/-2", "above_valence_band_eV": 2.8, "below_conduction_band_eV": 0.46}]}, "structure": {"origin_choice": 2, "cell": {"a": 3.535, "b": 11.564, "c": 4.222}, "sites": [["V", "4e", 0.25, 0.1018, 0.1118], ["O", "2a", 0.25, 0.25, 1.0064], ["O", "4e", 0.25, 0.1032, 0.4852], ["O", "4e", 0.25, 0.5687, 0.9962]], "relaxed_in": "r²SCAN+rVV10", "starting_structure": "a measured one from the Crystallography Open Database"}, "ground_state": {"method": "r²SCAN+rVV10", "program": "our DFT code", "energy_above_hull_meV_per_atom": 13, "magnetic_order": "none"}, "notes_on_the_results": {"notes": ["VASP then ran HSE06 on three of the defect's structures and on the perfect cell, with the atoms held. Those are the states that were stable in r²SCAN or might become so, and the hybrid hasn't tested any other charge. The valence-band top is the perfect cell's highest level, moved by r²SCAN's step from its k-point to the true top, and the gap of 3.3 eV is HSE06's by our DFT code.", "As the Fermi level rises through the gap, the defect's charge goes from 0 to −2. (0/−2) lies 2.80 eV above the valence-band top and 0.46 eV below the conduction-band bottom. It takes more than one electron at once (negative U), and there the charge −1 lies 1.22 eV higher. No positive state was found to be stable in the gap.", "Counting from the valence-band top, the study from r²SCAN+rVV10's energies, in the same gap, has (0/−2) at 2.63 eV.", "At a charge of −2, it has 1 V at 1.61 Å, and one V atom has moved 1.1 Å towards it. At a charge of 0, it has 1 O at 1.45 Å, and one O atom has moved 0.8 Å away from it.", "At a charge of 0, HSE06 leaves a force of 1.3 eV/Å, net of any in the perfect cell, on an atom, so that state might gain up to some tenths of an eV by relaxing.", "No run was made at a positive charge, since the search stops where PBEsol shows no level of the defect's own for more holes, so such a state isn't ruled out.", "The remaining notes are on the crystal's structure and ground state.", "The crystal lies 13 meV per atom above another structure of this formula, one from our own calculations in space group P4/n."]}, "run_times": {"this_property": ["Our DFT code, r²SCAN single point, 2 runs (14 atoms): 7 s (48 k-points) and 10 s (224 k-points) on 4 vCPUs.", "Our DFT code, r²SCAN single point with band energies (14 atoms, 48 k-points, bands at 97 k-points): 6 s on 16 vCPUs (AMD EPYC).", "Our DFT code, r²SCAN single point with band energies, 3 runs (14 atoms): from 6 s (48 k-points, bands at 8 k-points) to 9 s (48 k-points, bands at 31 k-points) on 4 vCPUs (Intel Xeon), summing to 23 s.", "Our DFT code, HSE06 single point with band energies (14 atoms, 64 k-points, bands at 3 k-points): 33 s on 16 vCPUs (AMD EPYC).", "Our DFT code, r²SCAN DFPT Γ-point phonons, permittivity and Born charges with their ground state (14 atoms, 100 k-points, further k-points of its own for the field's response): 23 s on 16 vCPUs (AMD EPYC).", "pydefect, finite-size charge corrections, 8 runs: 3 s each on 4 vCPUs (AMD EPYC), summing to 24 s.", "Its runs, timed or not, include those on the perfect crystal, and the semilocal search for the defect's structures."]}}